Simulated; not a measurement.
{"formula": "Ca2Cu4Zn3Al", "space_group": "P-4m2", "property": "plasma frequency and Fermi velocity", "method": {"name": "r²SCAN", "program": "The DFT code and BoltzTraP2 26.3.1", "known_error": "In our tests on 28 metals, its plasma frequencies missed the measured ones by 13% in the median and were mostly too high, most of all in the magnets Fe and FeSn, at 1.7 and 2.6 times the measured."}, "notes": ["BoltzTraP2 interpolated the bands from 765 irreducible k-points. The sums over the Fermi surface are at 300 K, without spin–orbit coupling. The plasma frequency is Drude's, unscreened. All electrons are taken to have one mean free path λ, which isn't calculated. Correlations that make electrons heavier are left out."], "structure": {"cell": {"a": 4.061, "c": 10.517}, "sites": [["Ca", "2g", 0, 0.5, 0.2473], ["Cu", "1a", 0, 0, 0], ["Cu", "1b", 0.5, 0.5, 0], ["Cu", "2g", 0, 0.5, 0.6382], ["Zn", "1c", 0.5, 0.5, 0.5], ["Zn", "2g", 0, 0.5, 0.8711], ["Al", "1d", 0, 0, 0.5]], "relaxed_in": "r²SCAN", "starting_structure": "a calculated one from the Alexandria database"}, "values": {"plasma_frequency_eV": 5.84, "rms_fermi_velocity_1e5_m_per_s": 6.67, "resistivity_times_mean_free_path_1e-16_ohm_m2": 10.5, "lowest_plasma_frequency_eV": 4.83, "highest_plasma_frequency_eV": 6.29, "resistivity_times_mean_free_path_along_best_axis_1e-16_ohm_m2": 8.95, "resistivity_times_mean_free_path_along_worst_axis_1e-16_ohm_m2": 16.0}, "ground_state": {"method": "r²SCAN", "program": "dft", "energy_above_hull_meV_per_atom": 70, "magnetic_order": "none"}, "notes_on_the_results": {"notes": ["The plasma frequency is 6.29 eV in the ab plane and 4.83 along c, with a root mean square of 5.84. On their own k-mesh, these sums have 0.51 states per eV and atom at the Fermi level.", "The resistivity times λ is 8.95 × 10⁻¹⁶ Ω m² in the ab plane and 16.0 along c, with a harmonic mean of 10.5."]}, "run_times": {"this_property": ["r²SCAN single point with band energies (10 atoms, 256 k-points, bands at 50 k-points): 23 s on 4 vCPUs (Intel Xeon).", "r²SCAN single point with band energies, 6 runs (10 atoms, 256 k-points): from 15 s (bands at 126 k-points) to 1.8 min (bands at 320 k-points) on 16 vCPUs, summing to 3.7 min.", "BoltzTraP2, band interpolation and Boltzmann transport, 4 runs (10 atoms, 10 bands): from 12 s (50 irreducible k-points) to 19 s (765 irreducible k-points) on 4 vCPUs (AMD EPYC), summing to 60 s.", "Together these used 65 vCPU-minutes."]}}